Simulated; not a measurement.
{"formula": "IrGe4", "space_group": "P3_121", "property": "plasma frequency and Fermi velocity", "method": {"name": "r²SCAN", "program": "The DFT code and BoltzTraP2 26.3.1", "known_error": "In our tests on 28 metals, its plasma frequencies missed the measured ones by 13% in the median and were mostly too high, most of all in the magnets Fe and FeSn, at 1.7 and 2.6 times the measured."}, "notes": ["BoltzTraP2 interpolated the bands from 606 irreducible k-points. The sums over the Fermi surface are at 300 K, without spin–orbit coupling. The plasma frequency is Drude's, unscreened. All electrons are taken to have one mean free path λ, which isn't calculated. Correlations that make electrons heavier are left out."], "values": {"plasma_frequency_eV": 2.04, "rms_fermi_velocity_1e5_m_per_s": 3.39, "resistivity_times_mean_free_path_1e-16_ohm_m2": 42.4, "lowest_plasma_frequency_eV": 1.44, "highest_plasma_frequency_eV": 2.9, "resistivity_times_mean_free_path_along_best_axis_1e-16_ohm_m2": 22.7, "resistivity_times_mean_free_path_along_worst_axis_1e-16_ohm_m2": 74.8}, "structure": {"cell": {"a": 6.233, "c": 7.804}, "sites": [["Ir", "3a", 0.3172, 0, "1/3"], ["Ge", "3b", 0.0742, 0, "5/6"], ["Ge", "3b", 0.6156, 0, "5/6"], ["Ge", "6c", 0.2194, 0.4812, 0.9501]], "relaxed_in": "r²SCAN", "starting_structure": "a calculated one from the Materials Project"}, "ground_state": {"method": "r²SCAN", "program": "dft", "energy_above_hull_meV_per_atom": 38, "magnetic_order": "none"}, "notes_on_the_results": {"notes": ["The plasma frequency is 1.44 eV in the ab plane and 2.90 along c, with a root mean square of 2.04.", "The resistivity times λ is 74.8 × 10⁻¹⁶ Ω m² in the ab plane and 22.7 along c, with a harmonic mean of 42.4."]}, "run_times": {"this_property": ["r²SCAN single point with band energies, 7 runs (15 atoms, 240 k-points): from 13 s (bands at 38 k-points) to 1.8 min (bands at 606 k-points) on 16 vCPUs, summing to 7.1 min.", "BoltzTraP2, band interpolation and Boltzmann transport, 4 runs (15 atoms): from 3 s (5 bands, 38 irreducible k-points) to 5 s (5 bands, 606 irreducible k-points) on 4 vCPUs (AMD EPYC), summing to 15 s.", "Together these used 1.9 vCPU-hours."]}}